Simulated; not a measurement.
{"formula": "RbMnF4", "space_group": "P2_1/c", "property": "phonon spectrum", "method": {"name": "harmonic phonons by finite displacements in r²SCAN+U", "program": "The DFT code for the forces and phonopy 4.13 for the interpolation, with our own scripts for the force constants and sums", "known_error": "In our tests of r²SCAN on magnetic insulators, mostly with a U, the highest optical frequency at Γ, without any longitudinal shift, was typically 1% from the measured one and at worst 35% (17 crystals), and the entropy, which lacks the spins' part, up to 22% too low (4)."}, "notes": ["The force constants are from frozen waves at 8 distinct wavevectors, on a superlattice that is at least 12 Å across.", "The LO–TO splitting is from Born charges and ε∞ found by perturbation theory with PBEsol+U, on the crystal as relaxed in PBEsol+U, with a U of 3.9 eV on Mn, so the longitudinal modes and the highest frequency are less sure than the rest.", "The optical frequencies at Γ are without the shift of the longitudinal modes.", "The sums over the modes are given whether or not the crystal survives to each temperature, and leave out anharmonicity, thermal expansion and the spins' part.", "An instability between the calculated wavevectors could be missed, as could a weak one to a uniform strain.", "The Debye temperature is that of a Debye spectrum with the same mean frequency, and can lie far from the usual one, which rests on the sound waves.", "The dispersion's lines are in the reciprocal axes of the conventional cell, and run from Γ up to the wave that doubles the primitive cell. A point with * is interpolated, which is least sure for the lowest branches, and can make a real mode imaginary. At ζ = 0 the longitudinal modes have their shift for that direction.", "Wavevectors q are in the reciprocal axes of the conventional cell.", "The remaining notes are on the crystal's structure and ground state.", "In our tests on five chlorides and bromides, the gap in r²SCAN with a U was up to 1.5 eV too narrow. We have tested no fluoride, whose gap may be several eV too narrow.", "r²SCAN+U can choose the wrong magnetic order, or give one to a crystal that really has none."], "caution": "The crystal's structure or ground state is in some doubt; see the notes after the results.", "values": {"has_imaginary_modes": false, "highest_frequency_cm-1": 701, "optical_frequencies_at_gamma_cm-1": [30, 48, 49, 65, 71, 77, 78, 80, 84, 91, 95, 97, 97, 99, 107, 110, 110, 112, 126, 129, 133, 133, 148, 154, 155, 160, 168, 168, 171, 176, 179, 181, 182, 185, 194, 197, 224, 235, 237, 244, 246, 255, 266, 271, 279, 286, 286, 292, 292, 313, 318, 324, 329, 357, 423, 440, 454, 515, 523, 530, 537, 545, 547, 550, 551, 603, 614, 617, 626], "highest_longitudinal_frequency_at_gamma_cm-1": 695, "frequencies_at_zone_boundary_cm-1": {"q = (1/2, 0, 0)": [29, 46, 52, 53, 57, 65, 65, 66, 76, 77, 78, 78, 88, 89, 92, 95, 97, 98, 105, 119, 120, 122, 126, 133, 143, 147, 153, 154, 159, 169, 169, 173, 174, 178, 181, 183, 185, 196, 196, 222, 239, 240, 245, 247, 253, 268, 275, 285, 286, 287, 293, 300, 314, 317, 320, 322, 359, 413, 427, 439, 515, 522, 531, 535, 542, 542, 547, 549, 625, 633, 637, 701], "q = (0, 0, 1/2)": [40, 40, 48, 48, 59, 59, 72, 72, 75, 75, 84, 84, 90, 90, 91, 91, 101, 101, 104, 104, 131, 131, 137, 137, 147, 147, 154, 154, 162, 162, 168, 168, 173, 173, 184, 184, 188, 188, 203, 203, 242, 242, 260, 260, 266, 266, 281, 281, 290, 290, 300, 300, 311, 311, 317, 317, 391, 391, 447, 447, 519, 519, 527, 527, 551, 551, 583, 583, 615, 615, 620, 620], "q = (0, 1/2, 0)": [40, 40, 44, 44, 60, 60, 74, 74, 79, 79, 84, 84, 90, 90, 95, 95, 96, 96, 113, 113, 117, 117, 127, 127, 151, 151, 155, 155, 165, 165, 168, 168, 175, 175, 181, 181, 191, 191, 201, 201, 243, 243, 261, 261, 270, 270, 282, 282, 287, 287, 291, 291, 311, 311, 324, 324, 389, 389, 446, 446, 525, 525, 534, 534, 549, 549, 572, 572, 609, 609, 626, 626], "q = (1/2, 0, 1/2)": [46, 46, 58, 58, 59, 59, 69, 69, 77, 77, 84, 84, 90, 90, 94, 94, 103, 103, 111, 111, 124, 124, 136, 136, 137, 137, 153, 153, 161, 161, 171, 171, 175, 175, 181, 181, 189, 189, 205, 205, 243, 243, 261, 261, 267, 267, 278, 278, 289, 289, 296, 296, 306, 306, 317, 317, 389, 389, 430, 430, 509, 509, 519, 519, 547, 547, 578, 578, 630, 630, 665, 665], "q = (0, 1/2, 1/2)": [49, 49, 55, 55, 68, 68, 71, 71, 74, 74, 79, 79, 92, 92, 95, 95, 109, 109, 112, 112, 127, 127, 132, 132, 151, 151, 152, 152, 162, 162, 164, 164, 173, 173, 176, 176, 193, 193, 194, 194, 262, 262, 262, 262, 276, 276, 278, 278, 289, 289, 295, 295, 308, 308, 312, 312, 402, 402, 421, 421, 520, 520, 523, 523, 571, 571, 580, 580, 617, 617, 617, 617], "q = (1/2, 1/2, 0)": [53, 53, 59, 59, 61, 61, 71, 71, 73, 73, 82, 82, 92, 92, 93, 93, 104, 104, 110, 110, 116, 116, 126, 126, 145, 145, 155, 155, 164, 164, 169, 169, 179, 179, 182, 182, 188, 188, 203, 203, 246, 246, 259, 259, 265, 265, 279, 279, 289, 289, 293, 293, 306, 306, 321, 321, 388, 388, 431, 431, 502, 502, 533, 533, 547, 547, 569, 569, 631, 631, 664, 664], "q = (1/2, 1/2, 1/2)": [56, 56, 58, 58, 69, 69, 70, 70, 79, 79, 83, 83, 89, 89, 92, 92, 107, 107, 107, 107, 130, 130, 134, 134, 150, 150, 151, 151, 160, 160, 163, 163, 176, 176, 179, 179, 195, 195, 196, 196, 260, 260, 263, 263, 273, 273, 275, 275, 288, 288, 291, 291, 308, 308, 309, 309, 400, 400, 415, 415, 503, 503, 509, 509, 569, 569, 577, 577, 644, 644, 648, 648]}, "dispersion_cm-1": {"(ζ, 0, 0)": {"ζ = 0": [0, 0, 0, 30, 48, 49, 65, 71, 78, 80, 83, 86, 91, 95, 97, 97, 99, 107, 110, 112, 126, 127, 133, 133, 136, 148, 154, 157, 160, 168, 168, 171, 177, 179, 181, 183, 185, 194, 197, 224, 235, 237, 244, 247, 255, 266, 271, 279, 286, 286, 292, 292, 313, 320, 326, 329, 357, 423, 440, 454, 515, 527, 531, 537, 545, 547, 550, 551, 603, 614, 617, 695], "ζ = 1/4*": [21, 32, 40, 49, 53, 55, 61, 67, 77, 83, 84, 85, 86, 87, 91, 94, 96, 104, 111, 119, 125, 126, 129, 134, 134, 148, 153, 156, 160, 168, 171, 171, 175, 178, 181, 185, 185, 195, 196, 223, 237, 239, 244, 247, 254, 266, 273, 282, 287, 287, 291, 295, 313, 319, 322, 325, 358, 418, 433, 446, 515, 524, 531, 535, 544, 544, 549, 550, 615, 625, 627, 698], "ζ = 1/2": [29, 46, 52, 53, 57, 65, 65, 66, 76, 77, 78, 78, 88, 89, 92, 95, 97, 98, 105, 119, 120, 122, 126, 133, 143, 147, 153, 154, 159, 169, 169, 173, 174, 178, 181, 183, 185, 196, 196, 222, 239, 240, 245, 247, 253, 268, 275, 285, 286, 287, 293, 300, 314, 317, 320, 322, 359, 413, 427, 439, 515, 522, 531, 535, 542, 542, 547, 549, 625, 633, 637, 701]}, "(0, ζ, 0)": {"ζ = 0": [0, 0, 0, 30, 49, 52, 65, 71, 77, 78, 80, 84, 91, 95, 97, 98, 105, 107, 110, 110, 112, 126, 129, 133, 133, 148, 154, 155, 160, 168, 168, 171, 176, 179, 181, 183, 188, 195, 197, 224, 235, 241, 246, 255, 265, 271, 279, 286, 286, 292, 292, 297, 316, 318, 324, 329, 357, 423, 440, 454, 523, 530, 537, 545, 547, 550, 551, 564, 603, 614, 626, 627], "ζ = 1/4*": [21, 24, 45, 48, 52, 57, 59, 73, 76, 77, 81, 83, 90, 92, 94, 99, 104, 109, 110, 113, 115, 122, 128, 129, 134, 143, 155, 156, 166, 169, 172, 172, 176, 179, 180, 180, 184, 195, 195, 216, 241, 242, 251, 260, 266, 269, 280, 286, 286, 289, 290, 300, 310, 318, 322, 328, 366, 414, 440, 452, 521, 531, 534, 540, 546, 550, 559, 572, 605, 612, 626, 626], "ζ = 1/2": [40, 40, 44, 44, 60, 60, 74, 74, 79, 79, 84, 84, 90, 90, 95, 95, 96, 96, 113, 113, 117, 117, 127, 127, 151, 151, 155, 155, 165, 165, 168, 168, 175, 175, 181, 181, 191, 191, 201, 201, 243, 243, 261, 261, 270, 270, 282, 282, 287, 287, 291, 291, 311, 311, 324, 324, 389, 389, 446, 446, 525, 525, 534, 534, 549, 549, 572, 572, 609, 609, 626, 626]}, "(0, 0, ζ)": {"ζ = 0": [0, 0, 0, 30, 48, 49, 65, 71, 77, 78, 80, 88, 91, 95, 97, 99, 104, 107, 110, 110, 112, 126, 129, 133, 133, 148, 154, 155, 160, 168, 168, 171, 176, 179, 182, 183, 185, 194, 198, 224, 235, 237, 244, 254, 266, 271, 279, 286, 286, 292, 292, 298, 313, 322, 327, 329, 357, 423, 440, 454, 515, 524, 537, 545, 547, 550, 551, 577, 614, 615, 617, 626], "ζ = 1/4*": [23, 25, 47, 47, 51, 52, 66, 67, 73, 78, 78, 88, 90, 92, 95, 96, 102, 105, 106, 121, 124, 127, 128, 134, 135, 137, 153, 157, 163, 166, 168, 171, 176, 179, 181, 185, 186, 190, 195, 216, 238, 242, 250, 256, 265, 274, 276, 286, 287, 291, 293, 301, 314, 317, 322, 323, 367, 416, 439, 452, 516, 522, 526, 540, 548, 552, 566, 583, 615, 615, 617, 624], "ζ = 1/2": [40, 40, 48, 48, 59, 59, 72, 72, 75, 75, 84, 84, 90, 90, 91, 91, 101, 101, 104, 104, 131, 131, 137, 137, 147, 147, 154, 154, 162, 162, 168, 168, 173, 173, 184, 184, 188, 188, 203, 203, 242, 242, 260, 260, 266, 266, 281, 281, 290, 290, 300, 300, 311, 311, 317, 317, 391, 391, 447, 447, 519, 519, 527, 527, 551, 551, 583, 583, 615, 615, 620, 620]}}, "density_of_states": {"bin_width_cm-1": 40, "percent_of_modes": [1, 13, 14, 10, 15, 2, 10, 11, 1, 2, 3, 1, 3, 4, 3, 4, 1, 0]}, "mean_frequency_cm-1": 248, "mean_frequency_by_element_cm-1": {"Rb": 82, "Mn": 301, "F": 277}, "debye_temperature_of_the_mean_frequency_K": 476, "widest_gap_cm-1": 48, "branch_groups": [{"branches": 40, "range_cm-1": [0, 224], "kinetic_energy_percent": {"F": 58, "Rb": 30, "Mn": 13}}, {"branches": 16, "range_cm-1": [235, 329], "kinetic_energy_percent": {"F": 77, "Mn": 22}}, {"branches": 4, "range_cm-1": [357, 454], "kinetic_energy_percent": {"F": 98}}, {"branches": 8, "range_cm-1": [502, 585], "kinetic_energy_percent": {"F": 80, "Mn": 20}}, {"branches": 4, "range_cm-1": [603, 701], "kinetic_energy_percent": {"F": 57, "Mn": 43}}], "zero_point_energy_meV_per_atom": 46.2, "vibrational_free_energy_meV_per_atom": {"50 K": 46, "100 K": 42, "200 K": 26, "298 K": 1, "600 K": -117, "1000 K": -331}, "vibrational_entropy_J_per_K_mol_atoms": {"50 K": 3.4, "100 K": 9.8, "200 K": 20.8, "298 K": 28.8, "600 K": 44.8, "1000 K": 57.2}, "isochoric_heat_capacity_J_per_K_mol_atoms": {"50 K": 6.2, "100 K": 12.5, "200 K": 18.8, "298 K": 21.5, "600 K": 23.9, "1000 K": 24.6}, "isochoric_specific_heat_at_298_K_J_per_g_K": 0.595, "mean_on_site_force_constant_N_per_m": {"Rb": 39, "Mn": 415, "F": 116}, "rms_displacement_along_one_axis_at_298_K_Å": {"Rb": 0.138, "Mn": 0.09, "F": 0.134}, "rms_displacement_along_one_axis_at_0_K_Å": {"Rb": 0.053, "Mn": 0.042, "F": 0.069}, "rms_displacement_by_axis_at_298_K_Å": {"Rb": {"a": 0.151, "b": 0.136, "c": 0.125}, "Mn": {"a": 0.096, "b": 0.088, "c": 0.085}, "F": {"a": 0.131, "b": 0.137, "c": 0.136}}}, "structure": {"cell": {"a": 6.018, "b": 7.799, "c": 7.845, "beta": 90.85}, "sites": [["Rb", "4e", 0.4819, 0.2051, 0.247], ["Mn", "2a", 0, 0, 0], ["Mn", "2c", 0, 0, 0.5], ["F", "4e", 0.08, 0.515, 0.2329], ["F", "4e", 0.0997, 0.2305, 0.0014], ["F", "4e", 0.2857, 0.5533, 0.9473], ["F", "4e", 0.2848, 0.5668, 0.5461]], "relaxed_in": "r²SCAN+U (U = 1.7 eV on Mn)", "starting_structure": "a measured one from the Crystallography Open Database"}, "ground_state": {"method": "r²SCAN+U", "program": "dft", "energy_above_hull_meV_per_atom": 0, "magnetic_order": "ferromagnetic", "kind_of_order_is_decided_in_this_method": false}, "notes_on_the_results": {"notes": ["The zone's boundary is listed only where a wave doubles the cell. The softest mode there has 67% of its kinetic energy on F and 33% on Rb. F moves furthest.", "The forces are those of its calculated ferromagnetic order at 0 K.", "The remaining notes are on the crystal's structure and ground state.", "The magnetic order is undecided, since the lowest states are too close to rank with confidence."]}, "run_times": {"this_property": ["r²SCAN+U single point, 174 runs (spin-polarised): from 22 s (24 atoms, 64 k-points) to 98 s (48 atoms, 32 k-points) on 16 vCPUs, summing to 2.7 h.", "PBEsol+U single point, 4 runs (24 atoms, spin-polarised): from 15 s (16 k-points, light settings) to 22 s (24 k-points) on 4 vCPUs (AMD EPYC), summing to 74 s.", "PBEsol+U single point (24 atoms, 112 k-points, spin-polarised): 25 s on 16 vCPUs (AMD EPYC).", "PBEsol+U search for the lowest filling of the orbitals, 2 runs (24 atoms, 8 k-points, spin-polarised, light settings): 15 to 25 s each on 4 vCPUs (AMD EPYC).", "PBEsol+U relaxation (24 atoms, 24 k-points, spin-polarised, 6 steps): 14 s on 16 vCPUs (AMD EPYC).", "PBEsol+U single point with band energies, 2 runs (24 atoms, 112 k-points, spin-polarised): 26 s (bands at 31 k-points) and 31 s (bands at 77 k-points) on 16 vCPUs (AMD EPYC).", "PBEsol+U DFPT permittivity and Born charges with their ground state (24 atoms, 48 k-points, further k-points of its own for the field's response, spin-polarised): 74 s on 16 vCPUs (AMD EPYC).", "phonopy, phonon spectrum and thermal properties from given force constants (24 atoms): 9 s on 4 vCPUs (AMD EPYC).", "phonopy, phonon density of states from given force constants (24 atoms): 3 s on 4 vCPUs (AMD EPYC).", "phonopy, phonon dispersion from given force constants (24 atoms): 1 s on 4 vCPUs (AMD EPYC).", "Together these used 45 vCPU-hours."]}}